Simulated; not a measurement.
{"formula": "ScSnO2F", "space_group": "P4mm", "property": "relaxed structure and formation energy", "method": {"name": "r²SCAN", "program": "dft", "known_error": "On oxides and halides in our tests, it missed measured formation enthalpies by 0.07 eV per atom and volumes by 1% on average. Its competing phases and elements may have used any of our builds. Put on one zero, their energies agreed within 0.13 meV per atom in nine of ten, but about one magnetic run in fifty ended in another state."}, "notes": ["A learned potential took the relaxation's first steps, and DFT finished it. No distortion of lower symmetry was looked for, except any that an order of spins or orbitals brings, so the crystal may be unstable against one.", "The values with spin–orbit coupling rest on a further run, with no atom moved. All the others leave it out.", "The hull is built from a list of measured and predicted phases of these elements, in the same method. Most of those were relaxed by a learned potential and then loosely by DFT, which in a few left the potential's cell as it was.", "In our tests the cohesive energies of 22 transition metals missed by 0.4 eV per atom on average, and a compound carries its elements' errors in proportion.", "Our list of phases has no other structure of this formula, so none was compared.", "The gap in r²SCAN is typically 20 to 30% too narrow, by our tests."], "caution": "Some of these results are doubtful; see the notes after them.", "values": {"formation_energy_eV_per_atom": -2.879, "energy_above_hull_meV_per_atom": 128, "cohesive_energy_eV_per_atom": 5.65, "band_gap_eV": 2.48, "gap_is_direct": false, "least_direct_gap_eV": 3.03, "density_g_per_cm3": 4.85, "volume_Å3_per_atom": 14.7, "magnetic_order": "none", "formation_energy_with_spin_orbit_eV_per_atom": -2.873, "band_gap_with_spin_orbit_eV": 2.47, "least_direct_gap_with_spin_orbit_eV": 3.01, "dimensions_of_bonding": 3, "is_polar": true, "nearest_neighbours_Å": {"Sc–F": 1.96, "Sc–O": 2.07, "Sn–O": 2.3}, "neighbours": {"Sc": "1 F at 1.96 Å and 4 O at 2.07 Å [ScFO₄ square pyramid]", "Sn": "4 O at 2.30 Å [SnO₄, all to one side, with angles of 75 and 118°]", "O": "2 Sc at 2.07 Å (145° apart) and 2 Sn at 2.30 Å", "F": "1 Sc at 1.96 Å"}, "shortest_distances_of_other_pairs_Å": {"Sc–Sn": 3.32, "Sc–Sc": 3.95, "Sn–Sn": 3.95}, "lowest_mixture_of_other_formulas": [{"formula": "ScOF", "space_group": "P2_1/c", "share_of_atoms": 0.6, "formation_energy_eV_per_atom": -4.077, "structure_is_from": "the Materials Project"}, {"formula": "SnO2", "space_group": "P4_2/mnm", "share_of_atoms": 0.3, "formation_energy_eV_per_atom": -1.869, "structure_is_from": "the Materials Project"}, {"formula": "Sn", "share_of_atoms": 0.1}], "energy_above_that_mixture_meV_per_atom": 128}, "structure": {"cell": {"a": 3.947, "c": 4.719}, "sites": [["Sc", "1a", 0, 0, 0], ["Sn", "1b", 0.5, 0.5, 0.3815], ["O", "2c", 0.5, 0, 0.1313], ["F", "1a", 0, 0, 0.5843]], "relaxed_in": "r²SCAN", "before_relaxation": {"source": "a calculated one from the Open Quantum Materials Database", "space_group": "P4mm", "cell": {"a": 3.974, "c": 4.413}, "sites": [["Sc", "1a", 0, 0, 0], ["Sn", "1b", 0.5, 0.5, 0.3908], ["O", "2c", 0.5, 0, 0.1178], ["F", "1a", 0, 0, 0.5505]]}}, "notes_on_the_results": {"notes": ["Through its 4 O and 1 F, Sc shares edges with 4 Sn, and corners with 4 Sc (Sc–O–Sc 145°). Through its 4 O, Sn shares edges with 4 Sc, and corners with 4 Sn (Sn–O–Sn 118°).", "The strongest bonds, judged by their lengths, form layers, but the longer bonds between those add up to enough for the network to count as three-dimensional. They wouldn't if all were about 0.1 Å longer, so calling it three-dimensional says little about how firmly the layers hold.", "The formation energy is relative to hcp Sc (ferromagnetic in r²SCAN, unlike the real metal; the moments lower that metal by about 40 meV per Sc atom), grey Sn, O₂ molecules and F₂ molecules.", "No moments survive from a start with parallel spins.", "The band gap is indirect, from R to Z. The least direct gap lies at Z."]}, "run_times": {"relaxation_and_ground_state": ["The learned potential PET-MAD, first guess at the structure, which DFT may not use (5 atoms): 15 s on 4 vCPUs (AMD EPYC).", "r²SCAN single point, 2 runs (5 atoms): 6 s (5×5×5 k-mesh) and 7 s (128 k-points, spin-polarised) on 4 vCPUs (AMD EPYC).", "r²SCAN relaxation, 2 runs (5 atoms): 9 s (490 k-points, 2 steps) and 11 s (128 k-points, 8 steps) on 4 vCPUs (AMD EPYC).", "r²SCAN single point with band energies, 2 runs (5 atoms, 128 k-points): 6 s (bands at 27 k-points) and 9 s (bands at 99 k-points) on 4 vCPUs (AMD EPYC).", "r²SCAN+SOC single point with band energies (5 atoms, 5×5×5 k-mesh, bands at 10 k-points): 9 s on 4 vCPUs (AMD EPYC).", "Together these used 4.8 vCPU-minutes."]}}